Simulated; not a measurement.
{"formula": "Sr2Pd2Sb", "space_group": "C2/c", "property": "relaxed structure and formation energy", "method": {"name": "r²SCAN+rVV10", "program": "dft"}, "notes": ["A learned potential took the relaxation's first steps, and DFT finished it. No distortion of lower symmetry was looked for, except any that an order of spins or orbitals brings, so the crystal may be unstable against one.", "The values with spin–orbit coupling rest on a further run, with no atom moved. All the others leave it out.", "The hull is built from a list of measured and predicted phases of these elements, in the same method. Most of those were relaxed by a learned potential and then loosely by DFT, which in a few left the potential's cell as it was.", "In our tests the cohesive energies of 22 transition metals missed by 0.4 eV per atom on average, and a compound carries its elements' errors in proportion.", "The states at the Fermi level are averaged over about 0.1 eV.", "The formation energy is relative to fcc Sr (ferromagnetic in r²SCAN+rVV10, unlike the real metal; the moments lower that metal by about 8 meV per Sr atom), fcc Pd (ferromagnetic in r²SCAN+rVV10, unlike the real metal; the moments lower that metal by about 10 meV per Pd atom) and rhombohedral Sb.", "Our list of phases has no other structure of this formula, so none was compared."], "structure": {"cell": {"a": 10.147, "b": 5.891, "c": 8.494, "beta": 103.39}, "sites": [["Sr", "8f", 0.1492, 0.1449, 0.1508], ["Pd", "8f", 0.1306, 0.3748, 0.4931], ["Sb", "4e", 0, 0.6604, 0.25]], "relaxed_in": "r²SCAN+rVV10", "before_relaxation": {"source": "a calculated one from the Alexandria database", "space_group": "C2/c", "cell": {"a": 10.301, "b": 5.966, "c": 8.594, "beta": 103.35}, "sites": [["Sr", "8f", 0.1499, 0.1422, 0.1512], ["Pd", "8f", 0.1304, 0.3734, 0.4935], ["Sb", "4e", 0, 0.6549, 0.25]]}}, "values": {"formation_energy_eV_per_atom": -0.865, "energy_above_hull_meV_per_atom": 57, "cohesive_energy_eV_per_atom": 3.98, "band_gap_eV": 0.0, "states_at_fermi_level_per_eV_per_atom": 0.4, "unenhanced_sommerfeld_coefficient_mJ_per_K2_per_mol_of_atoms": 0.95, "density_g_per_cm3": 6.86, "volume_Å3_per_atom": 24.69, "magnetic_order": "none", "formation_energy_with_spin_orbit_eV_per_atom": -0.86, "band_gap_with_spin_orbit_eV": 0.0, "states_at_fermi_level_with_spin_orbit_per_eV_per_atom": 0.4, "dimensions_of_bonding": 3, "is_polar": false, "nearest_neighbours_Å": {"Pd–Sb": 2.75, "Sr–Pd": 3.12}, "neighbours": {"Sr": "6 Pd at 3.12 to 3.33 Å, 4 Sb (1 at 3.43, 1 at 3.46 and 2 at 3.58 Å) and 5 Sr at 3.76 to 3.88 Å", "Pd": "2 Sb at 2.75 and 2.81 Å, 2 Pd at 2.81 and 3.06 Å and 6 Sr at 3.12 to 3.33 Å", "Sb": "4 Pd (2 at 2.75 and 2 at 2.81 Å) and 8 Sr (2 at 3.43, 2 at 3.46 and 4 at 3.58 Å) [distorted icosahedron]"}, "lowest_mixture_of_other_formulas": [{"formula": "Sr3PdSb2", "space_group": "Pnma", "share_of_atoms": 0.48, "formation_energy_eV_per_atom": -1.148, "structure_is_from": "Alexandria"}, {"formula": "SrPd2", "space_group": "Fd-3m", "share_of_atoms": 0.36, "formation_energy_eV_per_atom": -0.652, "structure_is_from": "the Materials Project"}, {"formula": "SrPd2Sb", "space_group": "Pna2_1", "share_of_atoms": 0.16, "formation_energy_eV_per_atom": -0.847, "structure_is_by_analogy": true}], "energy_above_that_mixture_meV_per_atom": 57}, "notes_on_the_results": {"notes": ["The relaxed crystal is itself among the listed phases, one from Alexandria.", "No lower state came from starting with parallel spins."], "on_the_method": {"known_error": "On compounds with a large volume per atom in our tests, it missed measured formation enthalpies by 0.06 eV per atom and volumes by 1.7% on average. Its competing phases and elements may have used any of our builds. Put on one zero, their energies agreed within 0.13 meV per atom in nine of ten, but about one magnetic run in fifty ended in another state."}}, "run_times": {"relaxation_and_ground_state": ["The learned potential PET-MAD, first guess at the structure, which DFT may not use (10 atoms): 14 s on 4 vCPUs (AMD EPYC).", "r²SCAN+rVV10 single point, 2 runs (10 atoms): 13 s (147 k-points, light settings) and 15 s (48 k-points, spin-polarised) on 4 vCPUs (AMD EPYC).", "r²SCAN+rVV10 single point, 3 runs (10 atoms): from 9 s (147 k-points, spin-polarised, light settings) to 16 s (405 k-points) on 16 vCPUs, summing to 37 s.", "r²SCAN+rVV10 relaxation (10 atoms, 192 k-points, 6 steps): 17 s on 16 vCPUs (AMD EPYC).", "r²SCAN+rVV10 single point with band energies (10 atoms, 196 k-points, bands at 268 k-points): 17 s on 16 vCPUs (AMD EPYC).", "r²SCAN+rVV10 single point with density of states (10 atoms, 75 k-points, 600-point k-mesh for the density of states): 15 s on 16 vCPUs (AMD EPYC).", "r²SCAN+rVV10+SOC single point with density of states (10 atoms, 75 k-points, 600-point k-mesh for the density of states): 48 s on 16 vCPUs (Intel Xeon).", "Together these used 39 vCPU-minutes."]}}